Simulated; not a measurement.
{"formula": "AgI", "space_group": "F-43m", "property": "Raman spectrum", "method": {"name": "harmonic modes at Γ, from force constants by displacements in r²SCAN+rVV10, and Born charges and Raman tensors by perturbation theory in r²SCAN, with Placzek's formula for a powder's areas at 532 nm and 300 K, off resonance", "program": "The DFT code, with our own scripts for the modes, their symmetries and their areas", "known_error": "In our tests on 40 insulators, half of 110 measured Raman lines were met within 1.4%, and nine in ten within 7%; the line of largest area was the one that is measured strongest in 8 of 10 crystals (whose spectra we took from memory), and no efficiency was set against a measured one."}, "notes": ["Stability away from Γ wasn't calculated.", "The values leave out spin–orbit coupling.", "The remaining notes are on the crystal's structure and ground state.", "A real form can lie above another if it is made at high pressure or temperature. DFT can also misrank two forms, as r²SCAN puts rutile above anatase, and hcp Co above bcc.", "r²SCAN+rVV10 puts Cu's and Ag's filled d levels too high, so such a compound's gap is typically 1 to 2 eV too narrow, and can close.", "With spin–orbit coupling a gap in r²SCAN+rVV10 is usually too narrow, so it needn't be nearer the real one than the gap without."], "caution": "Some of these results are doubtful; see the notes after them.", "structure": {"cell": {"a": 6.518}, "sites": [["Ag", "4a", 0, 0, 0], ["I", "4c", 0.25, 0.25, 0.25]], "relaxed_in": "r²SCAN+rVV10", "starting_structure": "a measured one from the Crystallography Open Database"}, "values": {"lines_allowed_by_symmetry": 1, "strongest_line_cm-1": 104, "strongest_line_percent_of_area": 100, "strongest_line_efficiency_1e-9_per_cm_per_sr": 1300, "total_efficiency_1e-9_per_cm_per_sr": 1300, "lines": [{"frequency_cm-1": 104, "symmetry": "T2", "area_percent_of_strongest": 100, "kinetic_energy_and_motion": "Ag 54%, I 46%"}], "optical_modes_by_where_symmetry_allows_them": {"Raman and infrared": "T2"}, "mean_electronic_permittivity": 4.71}, "measured": ["Measured: electronic permittivity 4.9 (zincblende).", "Measured: electronic permittivity 4.72 (zinc blende)."], "ground_state": {"method": "r²SCAN+rVV10", "program": "dft", "energy_above_hull_meV_per_atom": 22, "magnetic_order": "none"}, "notes_on_the_results": {"notes": ["With a least direct gap of only 1.75 eV in r²SCAN+rVV10, the Raman strengths are rough, and in our test a gap of 1.2 eV gave ZnO the wrong strongest line. They grow fast as a gap narrows, so any error in the gap shows in them, and a laser of 2.33 eV that is near the real gap, or above it, gives other strengths, by resonance.", "Polar modes are given at their transverse frequencies, with only the Raman area that is scattered within about 15 cm⁻¹ of those. Their longitudinal and oblique waves scatter at other frequencies, up to 120 cm⁻¹, and are left out of the lines, the total and the shares.", "The remaining notes are on the crystal's structure and ground state.", "The crystal lies 22 meV per atom above another structure of this formula, one from the Materials Project in space group P6_3mc."]}, "run_times": {"this_property": ["r²SCAN+rVV10 finite-difference Γ-point phonons with their ground state (2 atoms, 6×6×6 k-mesh): 13 s on 4 vCPUs (AMD EPYC).", "r²SCAN DFPT permittivity and Born charges with their ground state (2 atoms, 6×6×6 k-mesh, 8×8×8 k-mesh for the density and further k-points of its own for the field's response): 17 s on 4 vCPUs (AMD EPYC).", "r²SCAN DFPT Raman tensors and χ⁽²⁾ with their ground state (2 atoms, 5×5×5 k-mesh, 8×8×8 k-mesh for the density and further k-points of its own for the field's response): 27 s on 16 vCPUs (Intel Xeon).", "Together these used 9.2 vCPU-minutes."]}}